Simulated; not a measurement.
{"formula": "Y2CuZn5", "space_group": "Cmcm", "property": "optical response and colour of a metal", "method": {"name": "r²SCAN", "program": "dft", "known_error": "In our tests on 21 metals, its reflectance near 633 nm missed the measured one by 4 percentage points in the median, but by 19 to 28 in copper, TiN and AuAl₂, and in an earlier test by 38 in VN."}, "notes": ["The spectrum is that of independent particles, without local fields or spin–orbit coupling. The free electrons' damping isn't calculated, but taken as 0.1 eV. The transitions between bands are smeared by 0.1 eV, and their lifetimes, which would smooth peaks and dips, are left out.", "A reflectance is a flat surface's at normal incidence, and the colour is that of its mirror reflection in daylight. They and ε are means over polarisations. The film is free-standing and has that mean ε, and the sunlight is AM1.5G. The sphere is far smaller than the wavelength, and a value for a range is a mean over photon energy.", "The lowest plasmon is taken as the first energy at which ε₁ rises through zero with an ε₂ under 2, or under 5 if that zero is sharp. The strongest peak of energy loss can lie far higher. Over 8 eV ε₁ often grazes zero, so the plasmon can be many eV wide, and another zero could have counted. Its energy hasn't been tested against measurement."], "structure": {"cell": {"a": 4.212, "b": 15.777, "c": 8.763}, "sites": [["Y", "4a", 0, 0, 0], ["Y", "4c", 0, 0.1957, 0.25], ["Cu", "4c", 0, 0.5544, 0.25], ["Zn", "4c", 0, 0.4009, 0.25], ["Zn", "8f", 0, 0.188, 0.6071], ["Zn", "8f", 0, 0.353, 0.5238]], "relaxed_in": "r²SCAN", "starting_structure": "a calculated one from the Alexandria database"}, "values": {"unscreened_plasma_energy_of_free_electrons_eV": 3.85, "least_unscreened_plasma_energy_over_polarisations_eV": 2.75, "polarisation_of_plasmon_and_onset": "along a", "lowest_plasmon_eV": 12.83, "interband_onset_eV": null, "reflectance_percent": {"450 nm": 46, "550 nm": 64, "633 nm": 70, "650 nm": 71}, "permittivity_at_633_nm": {"ε1": -12, "ε2": 12}, "interband_ε2": {"0.5 eV": 107, "0.75 eV": 76, "1 eV": 52, "1.25 eV": 37, "1.5 eV": 21, "2 eV": 11, "3 eV": 8.3, "5 eV": 7.1}, "plasmonic_quality_−ε1/ε2_at_633_nm": 0.99, "colour_CIELAB": {"L*": 83, "a*": 0, "b*": 15, "C*": 15}, "sunlight_absorbed_by_an_opaque_piece_percent": 31, "daylight_through_a_10_nm_film_percent": 37, "width_of_hyperbolic_range_eV": 0.0, "absorption_of_a_small_sphere_in_water_um2_per_um3": {"400 to 700 nm": 26, "700 to 1350 nm": 3.5}, "mean_interband_ε2_from_800_to_2500_nm": 55}, "ground_state": {"method": "r²SCAN", "program": "dft", "energy_above_hull_meV_per_atom": 57, "magnetic_order": "none"}, "notes_on_the_results": {"notes": ["The free electrons' plasma energy is 3.85 eV (4.7 along a, 2.8 along b and 3.8 along c). The plasmon is given for light polarised along a, where the crystal conducts best. That polarisation's ε₁ first rises through zero at 2.71 eV, but with an ε₂ of 6.4 that is too damped to count as a plasmon. The lowest zero that is sharp, or has little loss, is the plasmon at 12.83 eV.", "Up to 8 eV, the mean ε₂ of the transitions between bands has a local peak of 11 at 4.2 eV. For light polarised along a, the ε₂ of the transitions between bands is already over 1 at 0.3 eV, the lowest energy that is looked at, so no onset is given. A clear window, in which it stays under 1 just above the plasmon, is looked for only where the plasmon lies under 5 eV.", "At 633 nm, depending on the polarisation, it reflects 67% along a, 72% along b and 70% along c, a contrast of 5 points.", "The absorption of a small sphere of it in water has no strong, clear peak between 0.5 and 5 eV, but rises to 74 μm² per μm³ by 5 eV. The sphere's plasmon needs ε₁ near −3.5 and a small ε₂.", "From 2.71 eV to 4.21 eV, ε₁ is negative for one polarisation and positive for another, and that is the widest of several such stretches. But to count as hyperbolic it has to be larger in size than ε₂ in both, and no such range is 0.05 eV wide. Within that stretch it comes nearest at 2.88 eV, where ε is 2.4 + 8.1i along a, −4.0 + 5.9i along b and −1.9 + 9.1i along c."]}, "run_times": {"this_property": ["r²SCAN single point with independent-particle optics (16 atoms, 240 k-points, 60-point k-mesh for the optics, 209 bands, k·p interpolation between the k-points): 52 s on 16 vCPUs (Intel Xeon)."]}}